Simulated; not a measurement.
{"formula": "Ag2Au3In", "space_group": "Pmmn", "property": "optical response and colour of a metal", "method": {"name": "r²SCAN", "program": "dft", "known_error": "In our tests on 21 metals, its reflectance near 633 nm missed the measured one by 4 percentage points in the median, but by 19 to 28 in copper, TiN and AuAl₂, and in an earlier test by 38 in VN."}, "notes": ["The spectrum is that of independent particles, without local fields or spin–orbit coupling. The free electrons' damping isn't calculated, but taken as 0.1 eV. The transitions between bands are smeared by 0.1 eV, and their lifetimes, which would smooth peaks and dips, are left out.", "A reflectance is a flat surface's at normal incidence, and the colour is that of its mirror reflection in daylight. They and ε are means over polarisations. The film is free-standing and has that mean ε, and the sunlight is AM1.5G. The sphere is far smaller than the wavelength, and a value for a range is a mean over photon energy.", "r²SCAN puts the filled d bands of Ag and Au too high, so any transitions from them begin too low, in a true metal by some tenths of an eV.", "The lowest plasmon is taken as the first energy at which ε₁ rises through zero with an ε₂ under 2, or under 5 if that zero is sharp."], "caution": "The crystal's structure or ground state is in some doubt; see the notes after the results.", "values": {"unscreened_plasma_energy_of_free_electrons_eV": 7.13, "least_unscreened_plasma_energy_over_polarisations_eV": 6.03, "polarisation_of_plasmon_and_onset": "along a", "lowest_plasmon_eV": null, "interband_onset_eV": null, "reflectance_percent": {"450 nm": 57, "550 nm": 82, "633 nm": 86, "650 nm": 86}, "permittivity_at_633_nm": {"ε1": -19, "ε2": 7.1}, "interband_ε2": {"0.5 eV": 120, "0.75 eV": 70, "1 eV": 37, "1.25 eV": 23, "1.5 eV": 13, "2 eV": 6.1, "3 eV": 5.8, "5 eV": 4.1}, "plasmonic_quality_−ε1/ε2_at_633_nm": 2.7, "colour_CIELAB": {"L*": 92, "a*": -4, "b*": 18, "C*": 18}, "sunlight_absorbed_by_an_opaque_piece_percent": 18, "daylight_through_a_10_nm_film_percent": 43, "width_of_hyperbolic_range_eV": 0.0, "absorption_of_a_small_sphere_in_water_um2_per_um3": {"400 to 700 nm": 29, "700 to 1350 nm": 1.5}, "mean_interband_ε2_from_800_to_2500_nm": 47}, "structure": {"origin_choice": 2, "cell": {"a": 4.816, "b": 8.74, "c": 5.136}, "sites": [["Ag", "4e", 0.25, 0.0835, 0.0963], ["Au", "2a", 0.25, 0.25, 0.601], ["Au", "4e", 0.25, 0.5819, 0.5928], ["In", "2b", 0.25, 0.75, 0.0904]], "relaxed_in": "r²SCAN", "starting_structure": "a calculated one from the Alexandria database"}, "ground_state": {"method": "r²SCAN", "program": "dft", "energy_above_hull_meV_per_atom": 48, "magnetic_order": "none"}, "notes_on_the_results": {"notes": ["The free electrons' plasma energy is 7.13 eV (8.3 along a, 6.0 along b and 6.9 along c). The plasmon is given for light polarised along a, where the crystal conducts best. That polarisation's ε₁ first rises through zero at 6.04 eV, but with an ε₂ of 3.6 that is too damped to count as a plasmon. With such a loss a zero counts only if its width is under a fifth of its energy, and this one's width is more than that energy. That polarisation has no plasmon up to 23 eV.", "Up to 8 eV, the mean ε₂ of the transitions between bands has a local peak of 6.4 at 3.3 eV. For light polarised along a, the ε₂ of the transitions between bands is already over 1 at 0.3 eV, the lowest energy that is looked at, so no onset is given.", "At 633 nm, depending on the polarisation, it reflects 83% along a, 89% along b and 86% along c, a contrast of 6 points.", "The absorption of a small sphere of it in water has no strong, clear peak between 0.5 and 5 eV, but rises to 97 μm² per μm³ by 5 eV. The sphere's plasmon needs ε₁ near −3.5 and a small ε₂.", "From 7.09 eV to 7.45 eV, ε₁ is negative for one polarisation and positive for another, and that is the widest of several such stretches. But to count as hyperbolic it has to be larger in size than ε₂ in both, and no such range is 0.05 eV wide. Within that stretch it comes nearest at 7.32 eV, where ε is −0.07 + 3.3i along a, 0.14 + 3.5i along b and 0.23 + 3.6i along c.", "The remaining notes are on the crystal's structure and ground state.", "Another structure of this formula, one from Alexandria in space group P2/m, lies 6 meV per atom below the crystal."]}, "run_times": {"this_property": ["r²SCAN single point with independent-particle optics (12 atoms, 280 k-points, 140-point k-mesh for the optics, 176 bands, k·p interpolation between the k-points): 3.4 min on 4 vCPUs (Intel Xeon)."]}}